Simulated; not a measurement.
{"formula": "Li6O(PO4)Br", "space_group": "F-43m", "property": "Bader charges", "method": {"name": "r²SCAN, with Bader's analysis of the density", "program": "our DFT code", "known_error": "In our tests on over 100 crystals, our DFT code's and VASP's mean charges of an element differed by 0.01 e in the median, and by about 0.3 e at most, in perchlorates, where our DFT code's match a calculation with all the electrons."}, "notes": ["Sites are numbered by element in the order of the structure's list, and are given only where an element's atoms differ by 0.05 e or more.", "A Bader charge is not an oxidation state: in a salt it's usually smaller, and in an alloy it also counts how the atoms share the space.", "Our own script averages the atoms' charges, and gives any maximum of the density on a bond between two like atoms of a non-metal or metalloid to those atoms.", "The remaining notes are on the crystal's structure and ground state.", "The gap in r²SCAN is typically 20 to 30% too narrow, by our tests."], "values": {"mean_charges_e": {"Li": 0.9, "P": 3.86, "O": -1.67, "Br": -0.89}, "charges_of_unlike_sites_e": {"O1": -1.72, "O2": -1.65}, "mean_basin_volumes_Å3": {"Li": 3.2, "P": 2.7, "O": 16.9, "Br": 35.2}}, "structure": {"cell": {"a": 8.271}, "sites": [["Li", "24f", 0.2329, 0, 0], ["P", "4c", 0.25, 0.25, 0.25], ["O", "4a", 0, 0, 0], ["O", "16e", 0.3579, 0.3579, 0.3579], ["Br", "4d", 0.75, 0.75, 0.75]], "relaxed_in": "r²SCAN", "starting_structure": "a calculated one from the Materials Project"}, "ground_state": {"method": "r²SCAN", "program": "our DFT code", "energy_above_hull_meV_per_atom": 0, "magnetic_order": "none"}, "run_times": {"this_property": ["Our DFT code, r²SCAN single point with Bader charges (13 atoms, 7×7×7 k-mesh): 7 s on 4 vCPUs (AMD EPYC)."]}}